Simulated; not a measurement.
{"material": "amorphous SiO₂/largely crystalline HfO₂ with an oxide layer of 75% Ca and 25% In", "family": "dipole layers between amorphous silica and largely crystalline hafnia", "design": {"dopant": "In", "codopant": "Ca", "share": 75}, "added_cations_1e14_per_cm2": {"Ca": 5.44, "In": 1.81}, "method": "Learned potentials made this structure. NEP89 quenched the two films, and PET-MAD relaxed them, and then, with every mass set to 25 u, melted the middle of the stack at 5000 K, held it at 3200 K for 4.5 ps, cooled it to 1400 K in 9 ps and then to 100 K, and relaxed it. r²SCAN at 500 eV (PAW, Γ point, dipole correction) then relaxed it for up to 12 steps, towards 0.12 eV/Å. Atoms tagged 0 stayed where the potentials put them, and those tagged 2 moved as one body. The undoped stacks' and crystalline oxides' values were calculated beforehand in the DFT code, with the same PAW files. A threshold shift is the vacuum step of a blank, which is the same stack with a layer of HfO₂, less this stack's.", "check_against_measurements": "This method missed its check: for six elements, differences between mean shifts were 0.32 V off, where 0.25 was allowed and predicting no change gives 0.44. That supports a large change's direction, and not its size. The other quantities are unchecked. No measured shift was compared for Ca. No measured shift was compared for In.", "limits": "There is no silicon channel, gate metal or fixed charge, and the layer was put at the interface by hand. The potentials have no explicit long-range electrostatics. PET-MAD's energies favour large dipoles more than r²SCAN's do, so it probably exaggerates differences between layers. The slab's free faces can set its gap. The melt's height is fixed by an assumed volume for each oxide, which the added thickness mostly repeats.", "note": "This is one small glass. Its step scatters from glass to glass by 0.6 to 1.2 V, depending on the layer, so only the mean of many is a prediction. A state's shares are as the DFT code divides it among the atoms, and another division would give other shares.", "zero_of_the_shifts": "The blank only adds HfO₂ to HfO₂, which should shift nothing, yet its vacuum step lies 0.26 ± 0.05 V from that of the stack with no layer, for an unknown cause. So the zero of these shifts is unsure by about that much, and those from the blank were mostly more negative than the measured ones.", "threshold_shift_of_all_cells_V": {"mean": -0.703, "standard_error": 0.071, "cells": 127, "mean_from_the_stack_with_no_layer": -0.442}, "r2SCAN": {"vacuum_step_hafnia_less_silica_eV": -1.089, "slab_gap_eV": 3.147, "highest_filled_state_shares": {"O": 0.95, "Si": 0.0, "Hf": 0.04, "Ca": 0.01, "In": 0.0}, "lowest_empty_state_shares": {"O": 0.48, "Si": 0.04, "Hf": 0.02, "Ca": 0.02, "In": 0.44}, "threshold_shift_V": -0.299, "largest_force_left_eV_per_angstrom": 0.106, "dopants": {"Ca": {"effective_coordination_number": 4.98, "oxygen_bond_angstrom": 2.371, "share_of_its_oxygens_on_Si": 0.3, "share_of_its_oxygens_on_Hf": 0.85}, "In": {"effective_coordination_number": 4.1, "oxygen_bond_angstrom": 2.095, "share_of_its_oxygens_on_Si": 0.56, "share_of_its_oxygens_on_Hf": 0.56}}, "Si_O_Si_bridges": 41, "oxygens_on_one_Si": 14, "O_O_bonds": 0}, "structure_from_the_learned_potentials": {"cell_angstrom": [10.5, 10.5, 29.0], "elements": "O O O Si O O Si Si O O O O O O Si O O Si Si O O O Si O O Si Si Si Si O O O Si Si O O O O O O O O O Si O Si O O O O O O Si Si Si O Si O Si O Si O O Si O Si Si O O O O O O O Hf O O O Hf O O O Hf O O O O Hf Hf Hf O Hf Hf Hf O Hf Hf O Hf O Hf Hf O O O Hf Hf O O O O O Hf O O O Hf O O O Hf Hf O Hf O Hf Hf O O O O O O O O O Hf O O O O O O O O O Ca O O O O Ca O In O Ca In Ca Ca Ca O", "tags": "00101011101100111000011000001111010101111000110011001100011111110000110021212221121112122211212111211121221221111212221222212111111222112222121211111111111111111", "positions_angstrom": [[1.993, 1.491, 9.048], [4.124, 2.274, 7.652], [7.426, 7.015, 10.275], [9.264, 4.665, 6.127], [8.781, 9.171, 10.412], [5.684, 2.677, 5.62], [4.93, 8.897, 9.263], [5.604, 5.164, 12.241], [7.792, 0.975, 10.282], [8.797, 4.752, 7.682], [5.361, 7.403, 8.712], [4.464, 4.016, 12.397], [2.145, 7.383, 8.112], [10.11, 0.345, 8.804], [2.039, 2.339, 13.942], [2.349, 9.743, 12.195], [3.422, 3.375, 10.04], [0.971, 0.713, 8.041], [4.201, 2.12, 6.046], [4.209, 0.537, 5.684], [8.827, 8.846, 6.137], [5.191, 5.895, 10.853], [8.642, 10.474, 9.403], [0.707, 1.694, 6.758], [6.186, 9.282, 6.116], [2.077, 8.446, 6.879], [9.853, 7.606, 6.447], [4.667, 9.713, 6.504], [7.368, 8.514, 10.921], [5.7, 7.73, 15.641], [2.216, 0.767, 14.421], [8.546, 3.553, 10.085], [0.854, 7.152, 9.076], [1.182, 5.974, 11.624], [7.365, 2.613, 7.751], [7.956, 1.908, 13.41], [4.688, 10.034, 8.093], [3.58, 8.804, 10.133], [0.845, 5.858, 10.011], [0.98, 8.432, 10.157], [1.666, 0.376, 19.134], [10.065, 7.369, 8.073], [2.804, 2.816, 5.473], [7.881, 3.848, 8.668], [6.054, 9.304, 10.36], [0.456, 8.545, 15.675], [1.689, 9.894, 7.484], [1.978, 3.761, 7.75], [1.896, 4.574, 11.939], [0.514, 2.866, 14.048], [3.549, 8.567, 6.204], [7.71, 10.076, 8.14], [5.186, 6.293, 14.993], [3.12, 3.575, 11.621], [2.926, 2.761, 8.618], [8.186, 3.61, 5.454], [1.425, 3.113, 6.364], [6.566, 4.882, 8.866], [2.245, 9.746, 13.816], [9.43, 8.05, 15.515], [6.154, 6.255, 9.592], [0.81, 9.0, 14.093], [7.346, 8.55, 12.522], [2.326, 8.559, 11.074], [9.304, 6.249, 5.71], [7.235, 2.443, 6.128], [7.643, 9.903, 6.53], [7.726, 0.898, 5.838], [10.35, 6.163, 12.502], [2.621, 2.261, 12.427], [0.268, 4.088, 5.794], [0.856, 7.983, 5.895], [8.382, 4.738, 23.493], [7.022, 1.561, 19.384], [1.838, 2.986, 23.117], [2.061, 5.093, 18.577], [8.38, 1.239, 23.489], [0.366, 9.987, 21.732], [9.753, 8.236, 22.019], [6.956, 4.292, 18.912], [9.239, 3.842, 17.65], [0.364, 2.988, 21.73], [2.907, 4.73, 16.592], [4.453, 8.182, 19.971], [6.54, 2.615, 16.908], [3.089, 9.993, 21.534], [2.492, 8.142, 18.473], [1.839, 9.986, 23.12], [1.839, 6.485, 23.113], [7.089, 6.486, 23.121], [4.482, 4.667, 19.871], [7.428, 4.553, 16.779], [4.505, 8.238, 22.016], [3.362, 9.908, 19.275], [3.133, 8.238, 23.486], [8.056, 9.968, 19.461], [8.58, 3.064, 19.422], [6.764, 8.797, 18.478], [7.086, 2.986, 23.118], [0.998, 4.815, 16.202], [5.493, 2.819, 18.894], [3.388, 6.408, 19.387], [0.69, 1.237, 23.546], [9.272, 1.441, 16.271], [3.133, 4.736, 23.484], [9.752, 1.236, 22.018], [0.131, 0.561, 17.808], [5.942, 8.24, 23.546], [5.615, 2.985, 21.728], [5.537, 6.305, 13.402], [4.299, 1.298, 19.774], [1.047, 2.288, 17.378], [7.402, 1.486, 15.28], [3.091, 6.488, 21.53], [8.992, 9.756, 17.705], [5.617, 6.488, 21.731], [4.5, 1.236, 22.018], [0.692, 4.739, 23.543], [5.836, 5.012, 15.686], [8.34, 9.987, 21.535], [7.088, 9.987, 23.118], [9.751, 4.737, 22.018], [8.383, 8.236, 23.491], [10.327, 3.171, 16.012], [0.692, 8.234, 23.544], [7.683, 8.47, 16.699], [3.352, 8.06, 16.571], [7.034, 4.41, 12.273], [9.653, 4.677, 19.973], [1.473, 7.406, 16.166], [7.988, 6.466, 17.34], [8.339, 6.487, 21.535], [0.367, 6.486, 21.724], [5.941, 4.736, 23.543], [9.583, 1.219, 19.646], [4.127, 6.359, 17.53], [4.504, 4.736, 22.014], [5.939, 1.236, 23.544], [3.086, 2.982, 21.531], [3.132, 1.238, 23.494], [3.874, 3.023, 17.569], [8.337, 2.99, 21.534], [9.132, 8.326, 19.946], [5.619, 9.988, 21.725], [2.307, 7.141, 11.882], [8.563, 4.007, 15.202], [10.447, 5.864, 18.114], [3.882, 10.065, 17.254], [7.372, 9.972, 15.405], [5.436, 1.09, 14.756], [0.929, 9.836, 16.496], [2.209, 2.753, 19.39], [3.566, 6.179, 15.186], [3.987, 1.416, 16.12], [3.434, 9.018, 14.608], [7.254, 6.697, 19.589], [7.471, 2.466, 11.509], [5.713, 9.397, 13.955], [9.452, 8.161, 13.071], [9.248, 4.253, 13.102], [2.946, 3.085, 15.093]]}, "structure_after_r2SCAN": {"cell_angstrom": [10.5, 10.5, 29.0], "elements": "O O O Si O O Si Si O O O O O O Si O O Si Si O O O Si O O Si Si Si Si O O O Si Si O O O O O O O O O Si O Si O O O O O O Si Si Si O Si O Si O Si O O Si O Si Si O O O O O O O Hf O O O Hf O O O Hf O O O O Hf Hf Hf O Hf Hf Hf O Hf Hf O Hf O Hf Hf O O O Hf Hf O O O O O Hf O O O Hf O O O Hf Hf O Hf O Hf Hf O O O O O O O O O Hf O O O O O O O O O Ca O O O O Ca O In O Ca In Ca Ca Ca O", "tags": "00101011101100111000011000001111010101111000110011001100011111110000110021212221121112122211212111211121221221111212221222212111111222112222121211111111111111111", "positions_angstrom": [[1.993, 1.491, 9.048], [4.124, 2.274, 7.652], [7.473, 6.976, 10.134], [9.264, 4.665, 6.127], [8.809, 9.131, 10.361], [5.684, 2.677, 5.62], [4.947, 8.862, 9.229], [5.649, 5.136, 12.185], [7.806, 0.929, 10.308], [8.797, 4.752, 7.682], [5.365, 7.379, 8.642], [4.501, 3.999, 12.354], [2.145, 7.383, 8.112], [10.11, 0.345, 8.804], [2.149, 2.153, 13.853], [2.435, 9.64, 12.168], [3.473, 3.37, 10.012], [0.971, 0.713, 8.041], [4.201, 2.12, 6.046], [4.209, 0.537, 5.684], [8.827, 8.846, 6.137], [5.236, 5.906, 10.819], [8.65, 10.457, 9.398], [0.707, 1.694, 6.758], [6.186, 9.282, 6.116], [2.077, 8.446, 6.879], [9.853, 7.606, 6.447], [4.667, 9.713, 6.504], [7.407, 8.442, 10.842], [5.768, 7.524, 15.633], [2.311, 0.584, 14.361], [8.536, 3.522, 10.078], [0.854, 7.152, 9.076], [1.225, 5.887, 11.571], [7.365, 2.613, 7.751], [7.972, 1.83, 13.367], [4.688, 10.034, 8.093], [3.597, 8.738, 10.083], [0.88, 5.821, 9.96], [0.987, 8.397, 10.178], [1.788, 0.13, 19.003], [10.065, 7.369, 8.073], [2.804, 2.816, 5.473], [7.881, 3.848, 8.668], [6.078, 9.241, 10.326], [0.56, 8.275, 15.587], [1.689, 9.894, 7.484], [1.978, 3.761, 7.75], [1.896, 4.462, 11.898], [0.613, 2.642, 13.926], [3.549, 8.567, 6.204], [7.71, 10.076, 8.14], [5.278, 6.1, 14.948], [3.168, 3.515, 11.594], [2.926, 2.761, 8.618], [8.186, 3.61, 5.454], [1.425, 3.113, 6.364], [6.546, 4.845, 8.825], [2.32, 9.555, 13.779], [9.53, 7.804, 15.437], [6.161, 6.235, 9.524], [0.893, 8.79, 14.02], [7.393, 8.398, 12.437], [2.368, 8.474, 11.045], [9.304, 6.249, 5.71], [7.235, 2.443, 6.128], [7.643, 9.903, 6.53], [7.726, 0.898, 5.838], [10.392, 6.078, 12.437], [2.751, 2.143, 12.346], [0.268, 4.088, 5.794], [0.856, 7.983, 5.895], [8.512, 4.448, 23.379], [7.148, 1.292, 19.258], [1.968, 2.696, 23.003], [2.184, 4.821, 18.467], [8.509, 0.949, 23.375], [0.496, 9.697, 21.618], [9.882, 7.946, 21.905], [7.088, 4.026, 18.81], [9.351, 3.577, 17.543], [0.494, 2.698, 21.616], [3.004, 4.482, 16.495], [4.583, 7.898, 19.858], [6.671, 2.39, 16.781], [3.219, 9.704, 21.42], [2.584, 7.866, 18.405], [1.968, 9.697, 23.006], [1.968, 6.195, 22.999], [7.219, 6.196, 23.007], [4.607, 4.374, 19.754], [7.564, 4.333, 16.666], [4.634, 7.948, 21.902], [3.466, 9.642, 19.19], [3.262, 7.948, 23.372], [8.184, 9.712, 19.355], [8.704, 2.797, 19.31], [6.879, 8.561, 18.388], [7.215, 2.696, 23.004], [1.105, 4.565, 16.102], [5.612, 2.561, 18.788], [3.511, 6.134, 19.284], [0.819, 0.947, 23.432], [9.36, 1.206, 16.13], [3.262, 4.446, 23.37], [9.882, 0.947, 21.904], [0.244, 0.32, 17.688], [6.071, 7.95, 23.432], [5.744, 2.695, 21.614], [5.597, 6.262, 13.357], [4.429, 1.015, 19.665], [1.175, 2.026, 17.224], [7.462, 1.22, 15.19], [3.221, 6.198, 21.416], [9.094, 9.525, 17.585], [5.747, 6.198, 21.617], [4.63, 0.946, 21.904], [0.821, 4.449, 23.429], [5.984, 4.808, 15.551], [8.47, 9.697, 21.421], [7.217, 9.697, 23.004], [9.88, 4.447, 21.904], [8.512, 7.947, 23.377], [10.423, 2.942, 15.891], [0.821, 7.944, 23.43], [7.783, 8.232, 16.608], [3.434, 7.818, 16.503], [7.067, 4.372, 12.233], [9.818, 4.374, 19.862], [1.57, 7.136, 16.071], [8.084, 6.234, 17.251], [8.469, 6.197, 21.421], [0.497, 6.196, 21.61], [6.07, 4.446, 23.429], [9.712, 0.951, 19.526], [4.244, 6.1, 17.439], [4.633, 4.446, 21.9], [6.068, 0.946, 23.43], [3.215, 2.692, 21.417], [3.261, 0.948, 23.38], [3.991, 2.754, 17.472], [8.466, 2.7, 21.42], [9.256, 8.04, 19.813], [5.748, 9.698, 21.611], [2.371, 7.035, 11.814], [8.753, 3.937, 15.105], [10.569, 5.611, 18.031], [3.99, 9.796, 17.176], [7.488, 9.7, 15.257], [5.495, 0.802, 14.695], [1.052, 9.559, 16.414], [2.323, 2.496, 19.276], [3.664, 5.95, 15.112], [4.031, 1.146, 16.043], [3.494, 8.798, 14.557], [7.352, 6.458, 19.489], [7.426, 2.434, 11.495], [5.759, 9.136, 13.887], [9.475, 8.048, 13.034], [9.362, 4.118, 12.995], [3.064, 2.89, 14.992]]}, "run_times": ["melt and quench of 2 cells with the learned potential PET-MAD, 64 runs (161 atoms): 2,178 to 7,550 s each on 4 vCPUs (AMD EPYC, Intel Xeon).", "r²SCAN relaxation, 127 runs (161 atoms): 115 to 838 s each on 16 vCPUs (AMD EPYC, Intel Xeon).", "HSE06 single point, 4 runs (161 atoms): 594 to 730 s each on 16 vCPUs (AMD EPYC)."]}